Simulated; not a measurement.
{"property": "capture of carriers at a defect's level", "host": "zinc-blende ZnS", "formula": "ZnS", "space_group": "F-43m", "defect": "Sn on a site of Zn", "symbol": "Sn_Zn", "level": "(+2/+1)", "series": ["Capture at the levels of Sn_Zn in zinc-blende ZnS", "Capture at the (+2/+1) level of Sn_Zn in zinc-blende ZnS, alone and with a neighbouring defect", "Capture at the (+2/+1) level of defects on a site of Zn in zinc-blende ZnS", "Capture at the (+2/+1) level of Sn on a cation's site, in several hosts"], "method": "Every value is calculated by DFT, and not measured, in our plane-wave PAW DFT code. Each is under its method's name: the screened hybrid HSE06; DD-r²SCAN, which is r²SCAN with a share of 1/ε∞ = 0.184 of unscreened exact exchange; the middle-range hybrid HISS; or plain r²SCAN, whose gap is too narrow. The cell has 216 sites, on r²SCAN's lattice, with one mean-value k-point and smooth cutoffs centred on 300 eV (HSE06 and HISS) and 360 eV (DD-r²SCAN and r²SCAN). Each charge's start came from a search of many sites, shapes and spins in r²SCAN and HSE06. HSE06 relaxed those starts. To find two states that a downhill path joins, one charge's structure is then given the other charge and relaxed. Each method relaxed both states at those spins, and followed each along the line through the minima, with closed shells kept unpolarised. Lower electronic states were searched for at both minima's structures, and not at the other points. The points take a looser SCF tolerance than the default, which moved a test's energy by under 0.2 meV. Where the carrier leaves its orbital on the defect, the difference of the two curves is extended as a straight line. Levels have Kumagai and Oba's correction (Phys. Rev. B 89, 195205), and count from that method's own band edges. The ions beyond the cell are added, as a second vibration that a point charge displaces, to the relaxation energies, Huang–Rhys factors, light, barriers and cross-sections. Cross-sections follow Alkauskas, Yan and Van de Walle (Phys. Rev. B 90, 075202), on each method's anharmonic curves. All take HSE06's electron–phonon coupling with the bands within 26 meV of the edge, uncorrected for the cell's charge, and a point charge's Sommerfeld factor at HSE06's harmonic mean mass. That analysis is by our own code. There is no spin–orbit coupling, dispersion term, vibrational entropy or narrowing of the gap by vibrations.", "lab_check": {"result": "This kind missed most of the marks that were set before it was compared with measurements. Only its levels passed. The figures are HSE06's, mostly for Si, Ge and GaN, and no gate oxide or silicon nitride was checked.", "levels": "Passed in HSE06 and DD-r²SCAN, and missed in the other two. 55 of 57 were found, and missed by 0.13 eV on average (10% of the gap), and by up to 0.67. DD-r²SCAN's missed by 0.13, HISS's by 0.18 and r²SCAN's by 0.28. Differences within a host missed by 0.14 eV, which is 90% of their mean size, though those over 0.2 eV had the right sign in 93% of pairs. The only three in oxides (Ga₂O₃ and ZnO) were all about 0.4 eV too shallow (34 to 71% of their depth). HSE06's gaps of GaN and AlN are 8% too narrow, and the other hybrids' 5 to 16% too wide. Oxides' gaps may be further off.", "relaxation_energies": "Missed. 20 were too large by 0.17 eV on average (53% of the measured mean), as an offset and not a factor, and the other hybrids' were larger still. In GaN about 0.07 eV of that comes from how the measured ones are defined. Changes within a host were good to 28%, and those over 0.1 eV had the right sign in 96% of pairs. Ten phonon energies were 37% too low, largely as they leave out the ions beyond the cell.", "light": "Missed. All 16 energies were too low, by 0.45 eV on average (17%; DD-r²SCAN's missed by 12% and HISS's by 11%) and by up to 1.3 in ZnO, though changes over 0.2 eV within a host all had the right sign. Ten widths in GaN were within 11% on average, but their order was unreliable.", "cross_sections": "Missed badly. 30 of 44 got a value. The 16 that release under three times their relaxation energy were off by a median factor of 10, and by up to 10⁵. The other 14 were off by a median factor of about 6,000, and by up to 10¹⁰ or more, nearly all too low, as were all 7 at attractive centres.", "barriers": "Missed. The cross-sections' own had a value for only 11, which missed by 0.02 eV on average, or as much as their size. Of the 16 classical barriers on the curves, 8 were under 0.1 eV, and the rest were 0.12 to 2.3 eV. So a high barrier or a small cross-section here doesn't show that the real capture is slow."}, "known_error": "A random sample, of 69 levels of 25 defects, was repeated in HSE06 in a cell about twice as large, at one k-point. In gaps over 2 eV the levels moved by 0.3% of the gap on average, the relaxation energies by 1.5% of their mean and the barriers by 5% of theirs. In narrower gaps those were 1.3%, 7% and 27%, the last mostly in a few cases. Cross-sections typically moved under twofold, but at worst by over 10⁵ (in Ge). By the later, fuller set of those repeats, about one in nine distances between the minima, and one in seven Huang–Rhys factors, moved by 10% or more. Searching 26 crossings in all coordinates changed their barriers by about 20% of their mean, and lowered 5 by over 0.1 eV. In a small cell, VASP's HSE06 repeated 172 sums of the two relaxation energies to 0.3% of their mean in the wider gaps, and to 0.5% in the narrower. In one more it ended in another electronic state, and was 55% higher. A barrier that rests on an extended curve is rough. Searching 47 defects again, with three times the random moves, found a state that was over 0.1 eV lower at 5 of their 154 stable charges (3%), all in oxides.", "definitions": "Q is the mass-weighted distance along the straight line from the higher charge's minimum (x = 0) to the lower's (x = 1). A charge's relaxation energy is its energy at the other's structure above its own minimum. Its phonon energy is from the cell's curvature along Q about that minimum, and its Huang–Rhys factor counts the phonons in its relaxation. A barrier on the curves is the least classical energy at which the two states meet, with the carrier at its band's edge. Tunnelling or a crossing off the line can make a real activation energy far lower, and a repulsive centre's field adds to it. Marcus's is (released − λ)²/4λ, for the mean relaxation energy λ, where the two are within twofold. A capture is inverted if it releases more than the final charge's relaxation energy. Light's energies are vertical ones, between the level and that band's edge. They're given where they lie in the gap and both charges keep the carrier on the defect, and don't show that it glows. A width is at half height, for a Gaussian. It takes one vibration along the line for all those in the cell, and so is narrower than they would give wherever soft and stiff ones both take part. A cross-section is for direct capture by many phonons alone, into one final structure, and is the coefficient over √(3kT/m), with the density-of-states mass. It leaves out capture through excited or hydrogen-like states, other vibrations, Auger capture and light, so a real one can be far larger. The carrier is taken to be in its band, though many oxides trap holes by themselves. A host's atom between the sites, with an empty site beside it, has sometimes just swung aside by about 1 Å, with its bonds whole. A small v is a vacancy.", "band_gap_eV": {"HSE06": 3.38, "DD-r²SCAN": 3.94, "HISS": 3.92, "r²SCAN": 2.71}, "level_above_valence_band_eV": {"HSE06": 1.63, "DD-r²SCAN": 1.86, "HISS": 2.04, "r²SCAN": 1.06}, "distance_between_the_minima_u½Å": {"HSE06": 2.22, "DD-r²SCAN": 2.28, "HISS": 2.29, "r²SCAN": 2.22}, "longest_move_of_an_atom_Å": {"HSE06": 0.15, "DD-r²SCAN": 0.15, "HISS": 0.15, "r²SCAN": 0.15}, "part_of_each_relaxation_energy_from_ions_beyond_the_cell_eV": 0.08, "states": [{"charge": 2, "net_spin_μB": 0, "structure_in_HSE06": "One Sn lies on a 4-fold site of Zn, with 4 S at 2.40 Å.", "relaxation_energy_eV": {"HSE06": 0.71, "DD-r²SCAN": 0.74, "HISS": 0.8, "r²SCAN": 0.64}, "phonon_energy_meV": {"HSE06": 35, "DD-r²SCAN": 35, "HISS": 36, "r²SCAN": 33}, "Huang_Rhys_factor": {"HSE06": 20.0, "DD-r²SCAN": 21.0, "HISS": 22.0, "r²SCAN": 19.0}}, {"charge": 1, "net_spin_μB": 1, "structure_in_HSE06": "One Sn lies on a 4-fold site of Zn, with 4 S at 2.55 Å.", "relaxation_energy_eV": {"HSE06": 0.74, "DD-r²SCAN": 0.78, "HISS": 0.82, "r²SCAN": 0.7}, "phonon_energy_meV": {"HSE06": 32, "DD-r²SCAN": 32, "HISS": 33, "r²SCAN": 31}, "Huang_Rhys_factor": {"HSE06": 22.0, "DD-r²SCAN": 24.0, "HISS": 24.0, "r²SCAN": 22.0}}], "electron_capture": {"reaction": "Sn_Zn(+2) + e⁻ → Sn_Zn(+1)", "centre": "attractive", "energy_released_eV": {"HSE06": 1.74, "DD-r²SCAN": 2.07, "HISS": 1.89, "r²SCAN": 1.65}, "barrier_rests_on_an_extended_curve_in": "HSE06, DD-r²SCAN, HISS and r²SCAN", "barrier_on_the_curves_eV": {"HSE06": 0.45, "DD-r²SCAN": 0.67, "HISS": 0.44, "r²SCAN": 0.43}, "Marcus's_barrier_eV": {"HSE06": 0.36, "DD-r²SCAN": 0.56, "HISS": 0.36, "r²SCAN": 0.35}, "emitted_light_eV": {"HSE06": 1.01, "DD-r²SCAN": 1.29, "HISS": 1.06, "r²SCAN": 0.95}, "its_width_at_0_K_eV": {"HSE06": 0.38, "DD-r²SCAN": 0.39, "HISS": 0.4, "r²SCAN": 0.36}, "absorbed_light_that_frees_the_carrier_eV": {"HSE06": 2.45, "DD-r²SCAN": 2.82, "HISS": 2.69, "r²SCAN": 2.29}, "doubts_on_the_cross_section": "An attractive centre often captures much faster through its hydrogen-like states.", "direct_multiphonon_cross_section_at_300_K_cm²": {"HSE06": 2.9e-17, "DD-r²SCAN": 2.1e-19, "HISS": 3.2e-17, "r²SCAN": 4.9e-17}, "its_range_among_the_hybrids_in_decades": 2.2, "in_HSE06": {"coupling_eV_per_u½Å": 0.072, "coupling_taken_at": "Sn_Zn(+1)", "Sommerfeld_factor_at_300_K": 17.0, "coefficient_at_300_K_cm³_per_s": 7.6e-10, "cross_section_cm²": {"150 K": 3.3e-18, "450 K": 1.9e-16}, "its_activation_energy_near_300_K_eV": 0.11}}, "hole_capture": {"reaction": "Sn_Zn(+1) + h⁺ → Sn_Zn(+2)", "centre": "repulsive", "energy_released_eV": {"HSE06": 1.63, "DD-r²SCAN": 1.86, "HISS": 2.04, "r²SCAN": 1.06}, "barrier_on_the_curves_eV": {"HSE06": 0.38, "DD-r²SCAN": 0.55, "HISS": 0.61, "r²SCAN": 0.09}, "Marcus's_barrier_eV": {"HSE06": 0.29, "DD-r²SCAN": 0.4, "HISS": 0.46, "r²SCAN": 0.06}, "emitted_light_eV": {"HSE06": 0.93, "DD-r²SCAN": 1.12, "HISS": 1.24, "r²SCAN": 0.42}, "its_width_at_0_K_eV": {"HSE06": 0.34, "DD-r²SCAN": 0.35, "HISS": 0.37, "r²SCAN": 0.32}, "absorbed_light_that_frees_the_carrier_eV": {"HSE06": 2.37, "DD-r²SCAN": 2.65, "HISS": 2.86, "r²SCAN": 1.76}, "doubts_on_the_cross_section": "The coupling along the line is very weak, as it is where symmetry forbids it, so other vibrations, or a band just past the edge, may carry the capture.", "direct_multiphonon_cross_section_at_300_K_cm²": {"HSE06": "under 1e-24", "DD-r²SCAN": "under 1e-24", "HISS": "under 1e-24", "r²SCAN": 8.5e-22}, "in_HSE06": {"coupling_eV_per_u½Å": 0.0002, "coupling_taken_at": "Sn_Zn(+2)", "Sommerfeld_factor_at_300_K": 0.0049}}, "agreement_between_methods": {"the_level_lies": {"in the gap's lower half": "HSE06, DD-r²SCAN and r²SCAN", "in the gap's upper half": "HISS"}, "the_lower_barrier_on_the_curves_is": {"the hole's": "HSE06, DD-r²SCAN and r²SCAN", "the electron's": "HISS"}, "the_electron's_capture_is": {"inverted": "HSE06, DD-r²SCAN, HISS and r²SCAN"}, "the_hole's_capture_is": {"inverted": "HSE06, DD-r²SCAN, HISS and r²SCAN"}, "range_of_λ_among_the_hybrids_as_percent_of_its_mean": 12}, "atoms_in_HSE06": {"orbital_that_takes_the_carrier": "By Löwdin's projections at x = 0.5 and one k-point, which can make like atoms differ, it has 35% on Sn1 (mostly s), 14% on S3 (mostly p), 14% on S1 (mostly p), 13% on S2 (mostly p) and 13% on S4 (mostly p), and 2% on the half of the atoms that is furthest from the defect.", "bonds_and_near_distances_that_change_most_Å_from_+2_to_+1": ["S3–Sn1 2.404 → 2.551", "S1–Sn1 2.404 → 2.551", "S2–Sn1 2.404 → 2.551", "S4–Sn1 2.405 → 2.550", "S3–Zn2 2.444 → 2.368", "Zn1–S3 2.443 → 2.368"], "columns": "atom | place at x = 0, in Å from the defect's middle | move to x = 1, in Å | moments at x = 0 and 1, in μB | Bader charges likewise", "nearest_atoms": ["Sn1 | 0.00 0.00 0.00 | 0.00 0.00 0.00 | 0.00 0.23 | 1.64 1.32", "S1 | 1.39 1.39 1.39 | 0.09 0.08 0.09 | 0.00 0.16 | -0.92 -0.95", "S2 | 1.39 -1.39 -1.39 | 0.08 -0.09 -0.08 | 0.00 0.16 | -0.92 -0.95", "S3 | -1.39 1.39 -1.39 | -0.09 0.09 -0.09 | 0.00 0.16 | -0.92 -0.95", "S4 | -1.39 -1.39 1.39 | -0.08 -0.08 0.08 | 0.00 0.15 | -0.92 -0.95", "Zn1 | -2.77 2.77 0.07 | 0.01 -0.01 -0.04 | 0.00 0.01 | 0.98 0.98", "Zn2 | -2.77 -0.07 -2.78 | 0.01 0.04 0.01 | 0.00 0.01 | 0.98 0.98"]}, "curves_in_HSE06": {"columns": "x | Q in u½Å | the cell's energy in eV above its own minimum, of Sn_Zn(+2) | of Sn_Zn(+1). Brackets mark a point that the curve leaves out, as one charge's electrons are changing their state there or before it, and a dash one that wasn't obtained.", "points": ["-1.66 | -3.69 | 2.632 | –", "-1.27 | -2.81 | 1.427 | –", "-0.87 | -1.93 | 0.625 | (2.194)", "-0.45 | -1.00 | 0.159 | 1.393", "0.00 | 0.00 | 0.000 | 0.652", "0.25 | 0.55 | 0.043 | 0.360", "0.50 | 1.11 | 0.167 | 0.157", "0.75 | 1.66 | 0.362 | 0.038", "1.00 | 2.22 | 0.621 | 0.000", "1.47 | 3.27 | 1.264 | 0.130", "2.03 | 4.50 | 2.215 | 0.581", "2.63 | 5.83 | 3.413 | 1.377", "3.29 | 7.30 | (4.799) | 2.573"]}, "repeats": {"HSE06_in_64_sites_at_one_k_point": {"level_above_valence_band_eV": 1.68, "distance_u½Å": 2.07, "relaxation_energies_eV": [0.69, 0.7], "barriers_eV": {"electron": 0.44, "hole": 0.42}, "sum_of_that_cell's_own_two_relaxation_energies_at_those_structures_eV": {"HSE06 in our DFT code": 1.142, "HSE06 in VASP 6.6.1, at 600 eV": 1.143, "the RPA on HSE06's orbitals, in our DFT code, for which one k-point is rough, above all in a narrow gap": 1.15}}, "HSE06_in_512_sites_at_one_k_point": {"level_above_valence_band_eV": 1.63, "distance_u½Å": 2.33, "relaxation_energies_eV": [0.71, 0.74], "barriers_eV": {"electron": 0.46, "hole": 0.38}, "cross_sections_at_300_K_cm²": {"electron": 2.4e-17, "hole": "under 1e-24"}}}, "host_crystal": {"primitive_cell_Å": ["2.6951 -2.6951 0.0000", "-2.6951 0.0000 -2.6951", "2.6951 2.6951 0.0000"], "supercell_matrix": [[-3, 0, 3], [-3, 0, -3], [-3, -6, -3]], "nearest_image_Å": 16.2, "means_over_directions_in_r²SCAN": {"optical_permittivity": 5.43, "static_permittivity": 8.53, "mean_longitudinal_optical_phonon_meV": 42}, "masses_of_one_band_and_valley_in_HSE06": {"electron": {"density_of_states": 0.2, "harmonic_mean": 0.2}, "hole": {"density_of_states": 1.0, "harmonic_mean": 0.39}}}, "run_times": ["HSE06 relaxation and search for lower electronic states in our DFT code, 3 runs (216 atoms): 22 to 25 s each on one H200.", "HSE06 in our DFT code: both charges' relaxations, the points of both curves, and the searches for lower electronic states, 3 runs (64 to 512 atoms): 55 to 921 s each on one H200.", "HSE06 relaxation of the perfect supercell, and band edges in the primitive cell, in our DFT code, 3 runs (64 to 512 atoms): 15 to 24 s each on one H200.", "HSE06 electron–phonon couplings with the band edges in our DFT code, 2 runs (216 to 512 atoms): 147 to 919 s each on one H200.", "DD-r²SCAN in our DFT code: both charges' relaxations, the points of both curves, and the searches for lower electronic states (216 atoms): 270 s on one H200.", "DD-r²SCAN relaxation of the perfect supercell, and band edges in the primitive cell, in our DFT code (216 atoms): 14 s on one H200.", "HISS in our DFT code: both charges' relaxations, the points of both curves, and the searches for lower electronic states (216 atoms): 291 s on one H200.", "HISS relaxation of the perfect supercell, and band edges in the primitive cell, in our DFT code (216 atoms): 30 s on one H200.", "r²SCAN in our DFT code: both charges' relaxations, the points of both curves, and the searches for lower electronic states (216 atoms): 1,325 s on 32 vCPUs (Intel Xeon).", "r²SCAN relaxation of the perfect supercell, and band edges in the primitive cell, in our DFT code (216 atoms): 44 s on 32 vCPUs (Intel Xeon).", "two points in the RPA on HSE06's orbitals in our DFT code, in the small cell, 2 runs (64 atoms): 132 to 186 s each on one H200."]}